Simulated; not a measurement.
{"formula": "TiSbTe", "space_group": "Immm", "property": "relaxed structure and formation energy", "method": {"name": "r²SCAN", "program": "dft", "known_error": "On compounds other than oxides and halides in our tests, it missed measured formation enthalpies by 0.06 eV per atom and volumes by 1.6% on average. Its competing phases and elements may have used any of our builds. Put on one zero, their energies agreed within 0.13 meV per atom in nine of ten, but about one magnetic run in fifty ended in another state."}, "notes": ["A learned potential took the relaxation's first steps, and DFT finished it. No distortion of lower symmetry was looked for, except any that an order of spins or orbitals brings, so the crystal may be unstable against one.", "The values with spin–orbit coupling rest on a further run, with no atom moved. All the others leave it out.", "The hull is built from a list of measured and predicted phases of these elements, in the same method. Most of those were relaxed by a learned potential and then loosely by DFT, which in a few left the potential's cell as it was.", "In our tests the cohesive energies of 22 transition metals missed by 0.4 eV per atom on average, and a compound carries its elements' errors in proportion.", "The states at the Fermi level are averaged over about 0.1 eV.", "Our list of phases has no other structure of this formula, so none was compared."], "values": {"formation_energy_eV_per_atom": -0.584, "energy_above_hull_meV_per_atom": 38, "cohesive_energy_eV_per_atom": 3.75, "band_gap_eV": 0.0, "states_at_fermi_level_per_eV_per_atom": 0.15, "unenhanced_sommerfeld_coefficient_mJ_per_K2_per_mol_of_atoms": 0.35, "density_g_per_cm3": 7.05, "volume_Å3_per_atom": 23.32, "magnetic_order": "none", "formation_energy_with_spin_orbit_eV_per_atom": -0.582, "band_gap_with_spin_orbit_eV": 0.0, "states_at_fermi_level_with_spin_orbit_per_eV_per_atom": 0.11, "dimensions_of_bonding": 3, "is_polar": false, "nearest_neighbours_Å": {"Sb–Sb": 2.81, "Ti–Te": 2.83}, "neighbours": {"Ti": "4 Te (2 at 2.83 and 2 at 3.05 Å), 4 Sb at 2.89 Å and 1 Ti at 3.31 Å", "Sb": "2 Sb at 2.81 and 2.88 Å, 4 Ti at 2.89 Å and 4 Te at 3.63 Å [2 more Te at 4.03 Å]", "Te": "4 Ti (2 at 2.83 and 2 at 3.05 Å) and 4 Sb at 3.63 Å"}, "lowest_mixture_of_other_formulas": [{"formula": "TiSb2", "space_group": "I4/mcm", "share_of_atoms": 0.5, "formation_energy_eV_per_atom": -0.417, "structure_is_from": "the Materials Project"}, {"formula": "TiTe2", "space_group": "P-3m1", "share_of_atoms": 0.5, "formation_energy_eV_per_atom": -0.826, "structure_is_from": "the Materials Project"}], "energy_above_that_mixture_meV_per_atom": 38}, "structure": {"cell": {"a": 3.771, "b": 5.689, "c": 13.045}, "sites": [["Ti", "4i", 0, 0, 0.3732], ["Sb", "4g", 0, 0.247, 0], ["Te", "4j", 0.5, 0, 0.2117]], "relaxed_in": "r²SCAN", "before_relaxation": {"source": "a calculated one from the Alexandria database", "space_group": "Immm", "cell": {"a": 3.768, "b": 5.714, "c": 13.068}, "sites": [["Ti", "4i", 0, 0, 0.3729], ["Sb", "4g", 0, 0.2477, 0], ["Te", "4j", 0.5, 0, 0.2104]]}}, "notes_on_the_results": {"notes": ["Through its 4 Te, Ti shares edges with 4 Ti and 2 Sb, and corners with 4 Ti (Ti–Te–Ti 84 to 137°) and 12 Sb. Through its 4 Te, Sb shares a face with 1 Sb, edges with 2 Ti and 4 Sb, and corners with 12 Ti.", "The formation energy is relative to ω-Ti (lower in r²SCAN than its usual form), rhombohedral Sb and trigonal Te.", "The relaxed crystal is itself among the listed phases, one built by analogy.", "No lower state came from starting with parallel spins.", "It has no gap, as the valence and conduction bands overlap, by at least 0.43 eV.", "With spin–orbit coupling it has no gap, as the valence and conduction bands overlap by at least 0.22 eV. Without it there is none, as they overlap by at least 0.43 eV. The two overlaps come from different k-points, so a change in them needn't all be the coupling's."]}, "run_times": {"relaxation_and_ground_state": ["The learned potential PET-MAD, first guess at the structure, which DFT may not use (6 atoms): 16 s on 4 vCPUs (AMD EPYC).", "r²SCAN single point, 5 runs (6 atoms): from 14 s (240 k-points, light settings) to 30 s (648 k-points) on 4 vCPUs (Intel Xeon), summing to 99 s.", "r²SCAN relaxation (6 atoms, 320 k-points, 6 steps): 11 s on 16 vCPUs (Intel Xeon).", "r²SCAN single point with band energies, 2 runs (6 atoms, 432 k-points): 12 s (bands at 249 k-points) and 16 s (bands at 917 k-points) on 16 vCPUs (Intel Xeon).", "r²SCAN single point with band energies, 2 runs (6 atoms, 432 k-points): 18 s (bands at 23 k-points) and 18 s (bands at 22 k-points) on 4 vCPUs (Intel Xeon).", "r²SCAN single point with density of states (6 atoms, 135 k-points, 1,080-point k-mesh for the density of states): 19 s on 4 vCPUs (Intel Xeon).", "r²SCAN+SOC single point with density of states (6 atoms, 135 k-points, 1,080-point k-mesh for the density of states): 23 s on 16 vCPUs (Intel Xeon).", "r²SCAN+SOC single point with band energies (6 atoms, 135 k-points, bands at 11 k-points): 24 s on 4 vCPUs (Intel Xeon).", "Together these used 29 vCPU-minutes."]}}